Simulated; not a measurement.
{"formula": "YCuIn2", "space_group": "I4/mmm", "property": "orbital make-up of the electronic states", "method": {"name": "r²SCAN, with Löwdin's projections of the states", "program": "our DFT code", "known_error": "In our tests on 61 crystals, our DFT code and VASP agreed within 0.05 eV on a centre and 1 point on a share nine times in ten, but another choice of orbitals often changes a share by 10 to 60% of itself, and typically moves a centre by 0.1 eV, or by 0.3 for an early metal's d and 0.7 for a metal's p."}, "notes": ["Our DFT code projects the states on free atoms' orbitals, made orthogonal by Löwdin's method, and our own script averages over energy, so counts and shares are approximate.", "A shell's centre is the mean energy of the middle 80% of its filled states, over all its element's atoms, and its marks are the means around their 10% and 90% points. Its count includes its share of the bonds, so a formally empty shell has one too.", "Energies are from the Fermi level, and states are counted down to −12 eV, or −17 for Y 4d, In 5s and In 5p. A shell may have gaps between its marks, so its centre is a mean and needn't be a level. Weight in a distant band can pull a mark far out, and the centre too.", "Densities of states are of both spins, and are converged to about 5%, except beside narrow peaks and in dips. Those at the Fermi level are averaged over about 0.1 eV, so beside a steep edge they take in its tail.", "The rest of the states lies in shells that aren't named, such as most elements' outer s, or in no orbital, as between the atoms. Most metals' empty p shells aren't projected on, so their neighbours' counts and shares take in part of that weight.", "The d shell of Y is wide enough to take in part of the neighbours' states, so its weight in the filled states and at the Fermi level can be too high.", "These states are calculated without spin–orbit coupling, which would split In 5p."], "values": {"filled_shells": {"Y 4d": {"electrons_per_atom": 2.4, "centre_eV": -2.35, "lower_mark_eV": -5.8, "upper_mark_eV": -0.5}, "Cu 3d": {"electrons_per_atom": 9.7, "centre_eV": -3.24, "lower_mark_eV": -3.8, "upper_mark_eV": -2.5}, "In 5s": {"electrons_per_atom": 1.1, "centre_eV": -5.69, "lower_mark_eV": -8.2, "upper_mark_eV": -2.1}, "In 5p": {"electrons_per_atom": 2.1, "centre_eV": -2.84, "lower_mark_eV": -6.7, "upper_mark_eV": -0.7}}, "states_at_the_fermi_level_per_eV_per_atom": 0.28, "mean_states_per_eV_per_atom_in_ranges_from_the_fermi_level": {"−1.5 to 0 eV": 0.49, "−0.3 to 0 eV": 0.3, "0 to 0.3 eV": 0.31, "0 to 1.5 eV": 0.36}, "shares_at_the_fermi_level_percent": {"In 5p": 41, "Y 4d": 36, "In 5s": 10, "Cu 3d": 5, "the rest": 8}, "states_at_the_fermi_level_per_eV_per_atom_of_its_element": {"Y 4d": 0.4, "Cu 3d": 0.058, "In 5s": 0.053, "In 5p": 0.23}}, "structure": {"cell": {"a": 4.591, "c": 16.215}, "sites": [["Y", "4e", 0, 0, 0.1376], ["Cu", "4d", 0, 0.5, 0.25], ["In", "4c", 0, 0.5, 0], ["In", "4e", 0, 0, 0.3449]], "relaxed_in": "r²SCAN", "starting_structure": "a calculated one from the Alexandria database"}, "ground_state": {"method": "r²SCAN", "program": "our DFT code", "energy_above_hull_meV_per_atom": 20, "magnetic_order": "none"}, "notes_on_the_results": {"notes": ["Within 1.5 eV of the Fermi level the density of states, per eV and atom and averaged over about 0.1 eV, is highest (0.63) at −1.05 eV. Within 1.5 eV of the Fermi level it is lowest (0.28) at the Fermi level."]}, "run_times": {"this_property": ["Our DFT code, r²SCAN single point with density of states (8 atoms, 8×8×8 k-mesh, 15×15×15 k-mesh for the density of states): 19 s on 16 vCPUs (AMD EPYC)."]}}